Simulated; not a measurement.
{"formula": "CsSrUBr6", "space_group": "P-31c", "property": "effective masses", "method": {"name": "r²SCAN+U without spin–orbit coupling or phonons, as the bare bands' conductivity masses, averaged over each edge's carriers at 300 K", "program": "The DFT code and BoltzTraP2 26.3.1"}, "notes": ["A carrier's mass is the harmonic mean over directions.", "The distance to the next band is the least at one k-point, among the states within 0.1 eV of the edge.", "A density-of-states mass is that of one band with both spins which would hold as many carriers.", "The moments are held in their order, which a real crystal may have lost at 300 K. Another order, even of nearly the same energy, can halve or double a heavy mass.", "Values are capped at 50 mₑ. A heavier mass is only rough, and the interpolation's noise can make it far too light.", "These masses can depend strongly on the U, and with the same U two codes differed by a quarter in one of our tests. Real carriers in such a crystal may hop as small polarons, which are left out.", "In reality an actinide's 5f bands are much changed by spin–orbit coupling and by correlation, which are left out, so the figures for any edge that is made of them are only a rough guide.", "Coordinates of k are in the reciprocal axes of the conventional cell.", "The remaining notes are on the crystal's structure and ground state.", "The ground state's moments on uranium are the spins alone, without the orbital moments that spin–orbit coupling brings. The real moments on uranium, and their order, may be quite different, or they may vanish.", "In our tests on UO₂, CeO₂ and CeF₃, the gap in r²SCAN+U was about 1 to 3 eV too narrow (against the measured gaps in Chen and Kaltsoyannis, J. Phys. Chem. C 126, 11426, 2022; Lukens et al., Chemical Science, 2023; and Itoh et al., Journal of Luminescence, 2009).", "With spin–orbit coupling a gap in r²SCAN+U is usually too narrow, so it needn't be nearer the real one than the gap without.", "r²SCAN+U can choose the wrong magnetic order, or give one to a crystal that really has none."], "caution": "Some of these results are doubtful; see the notes after them.", "structure": {"cell": {"a": 7.856, "c": 15.382}, "sites": [["Cs", "2b", 0, 0, 0], ["Sr", "2c", "1/3", "2/3", 0.25], ["U", "2d", "2/3", "1/3", 0.25], ["Br", "12i", 0.0115, 0.3822, 0.6399]], "relaxed_in": "r²SCAN+U (U = 1 eV on uranium)", "starting_structure": "a calculated one from the Alexandria database"}, "values": {"electron_mass_mₑ": 16, "electron_masses_by_direction_mₑ": {"in the ab plane": 11, "along c": "over 50"}, "electron_density_of_states_mass_mₑ": 11, "effective_density_of_conduction_states_at_300_K_per_cm3": 9e+20, "conduction_bottom_at": "M", "distance_to_the_next_conduction_band_of_its_spin_eV": 0.0, "distance_to_the_conduction_bottom_of_the_other_spin_eV": 0.37, "hole_mass_mₑ": "over 50", "hole_masses_by_direction_mₑ": {"in the ab plane": "over 50", "along c": "over 50"}, "hole_density_of_states_mass_mₑ": 29, "effective_density_of_valence_states_at_300_K_per_cm3": 3.8e+21, "valence_top_at": "near k = (0.33, 0.33, 0.12)", "distance_to_the_next_valence_band_of_its_spin_eV": 0.0, "distance_to_the_valence_top_of_the_other_spin_eV": 2.59}, "ground_state": {"method": "r²SCAN+U", "program": "dft", "energy_above_hull_meV_per_atom": 31, "magnetic_order": "ferromagnetic", "kind_of_order_is_decided_in_this_method": false}, "notes_on_the_results": {"notes": ["Electrons, whose edge lies at M: 11.1 mₑ in the ab plane and 370 along c, with a harmonic mean of 16.5. Their density-of-states mass, that of one band with both spins which would hold as many carriers as all their valleys do, is 10.9 mₑ. At the edge's own wavevector, the next band of its spin lies 0.01 eV higher. Among the states within 0.1 eV of the edge, that vertical distance falls to zero. The other spin's edge lies about 0.37 eV higher.", "The valence band comes within 0.02 eV of its top at M too.", "Holes, whose edge lies at a point near k = (0.33, 0.33, 0.12): 460 mₑ in the ab plane and 680 along c, with a harmonic mean of 520. Their band comes within 0.02 eV of that edge at M, where the gap counts as direct. Their density-of-states mass, that of one band with both spins which would hold as many carriers as all their valleys do, is 28.5 mₑ. At the edge's own wavevector, the next band of its spin lies 0.01 eV lower. Among the states within 0.1 eV of the edge, that vertical distance falls to zero. The other spin's edge lies about 2.59 eV lower.", "HSE06 puts the conduction bottom at Γ, so the electrons' masses may differ from these.", "The remaining notes are on the crystal's structure and ground state.", "The magnetic order is undecided, since the lowest states are too close to rank with confidence. The spins lie 7.9 Å or more apart and hardly couple, so they would be paramagnetic at all but the lowest temperatures."], "on_the_method": {"known_error": "We have no test on magnets or on bands as narrow as its electrons' and holes', whose masses depend strongly on the functional and the U, and whose real carriers often hop as small polarons."}}, "run_times": {"this_property": ["r²SCAN+U single point with band energies, 5 runs (18 atoms, 75 k-points, spin-polarised): from 48 s (bands at 1 k-point) to 5.2 min (bands at 320 k-points) on 16 vCPUs (Intel Xeon), summing to 13 min.", "BoltzTraP2, band interpolation and Boltzmann transport (18 atoms, 19 bands, 65 irreducible k-points): 3 s on 4 vCPUs (AMD EPYC).", "Together these used 3.4 vCPU-hours."]}}